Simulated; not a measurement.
{"formula": "LiScGe2O6", "space_group": "P2_1/c", "property": "Bader charges", "method": {"name": "r²SCAN, with Bader's analysis of the density", "program": "our DFT code", "known_error": "In our tests on over 100 crystals, our DFT code's and VASP's mean charges of an element differed by 0.01 e in the median, and by about 0.3 e at most, in perchlorates, where our DFT code's match a calculation with all the electrons."}, "notes": ["Sites are numbered by element in the order of the structure's list, and are given only where an element's atoms differ by 0.05 e or more.", "A Bader charge is not an oxidation state: in a salt it's usually smaller, and in an alloy it also counts how the atoms share the space.", "Our own script averages the atoms' charges, and gives any maximum of the density on a bond between two like atoms of a non-metal or metalloid to those atoms.", "The remaining notes are on the crystal's structure and ground state.", "The gap in r²SCAN is typically 20 to 30% too narrow, by our tests."], "values": {"mean_charges_e": {"Li": 0.92, "Sc": 2.14, "Ge": 2.49, "O": -1.34}, "charges_of_unlike_sites_e": {"O1": -1.31, "O2": -1.34, "O3": -1.38, "O4": -1.37, "O5": -1.32, "O6": -1.34}, "mean_basin_volumes_Å3": {"Li": 3.3, "Sc": 8.4, "Ge": 7.7, "O": 15.1}}, "structure": {"cell": {"a": 9.695, "b": 9.108, "c": 5.457, "beta": 102.73}, "sites": [["Li", "4e", 0.2467, 0.0037, 0.4675], ["Sc", "4e", 0.2486, 0.647, 0.4673], ["Ge", "4e", 0.0544, 0.1635, 0.8099], ["Ge", "4e", 0.4498, 0.1613, 0.249], ["O", "4e", 0.1089, 0.1898, 0.1397], ["O", "4e", 0.1336, 0.0052, 0.7383], ["O", "4e", 0.1319, 0.6675, 0.7531], ["O", "4e", 0.365, 0.6699, 0.1847], ["O", "4e", 0.3798, 0.2125, 0.509], ["O", "4e", 0.381, 0.5121, 0.6906]], "relaxed_in": "r²SCAN", "starting_structure": "a calculated one from the Materials Project"}, "ground_state": {"method": "r²SCAN", "program": "our DFT code", "energy_above_hull_meV_per_atom": 1, "magnetic_order": "none"}, "run_times": {"this_property": ["Our DFT code, r²SCAN single point with Bader charges (40 atoms, 84 k-points): 24 s on 16 vCPUs (AMD EPYC)."]}}